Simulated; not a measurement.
{"formula": "MoSi", "space_group": "P2_13", "property": "electric field gradients and quadrupole couplings", "method": {"name": "r²SCAN", "program": "dft", "known_error": "In our tests on 74 crystals, 83 quadrupole couplings of various elements lay typically 10% from the measured ones, and within 25% four times in five, though small ones can be far off."}, "notes": ["The gradients are for atoms at rest. Vzz is the tensor's principal value of largest size. A coupling is the size of eQVzz/h, for the isotope's tabulated quadrupole moment Q (Stone, IAEA, INDC(NDS)-0833, 2021)."], "caution": "Some of these results are doubtful; see the notes after them.", "structure": {"cell": {"a": 4.858}, "sites": [["Mo", "4a", 0.3633, 0.3633, 0.3633], ["Si", "4a", 0.6519, 0.6519, 0.6519]], "relaxed_in": "r²SCAN", "starting_structure": "a calculated one from the Alexandria database"}, "values": {"sites": {"Mo": {"Vzz_1e21_V_per_m2": -3.5, "asymmetry": 0.0, "Vzz_axis": "along ⟨111⟩ (towards a neighbouring Si)", "isotope": "95Mo", "quadrupole_coupling_size_MHz": 1.86, "highest_NQR_line_MHz": 0.559}, "Si": {"Vzz_1e21_V_per_m2": -3.26, "asymmetry": 0.0}}}, "ground_state": {"method": "r²SCAN", "program": "dft", "energy_above_hull_meV_per_atom": 107, "magnetic_order": "none"}, "notes_on_the_results": {"notes": ["Among the atoms of Mo, Vzz lies along 4 different directions.", "By Löwdin's projections, Mo's d orbitals hold 5.46 electrons, and dxy + dx²−y² − (dxz + dyz)/2 − dz² is −0.14, with z along the axis of Vzz. These counts move charge from anions to cations, so they compare only between sites with like neighbours, and to about 0.03 electron. A positive imbalance makes Vzz more positive, but uneven p orbitals, which aren't counted, often outweigh it.", "At Si, a coarser mesh of k-points may change the gradient by up to a quarter, or by 0.04 × 10²¹ V/m² where it is small.", "The remaining notes are on the crystal's structure and ground state.", "Another structure of this formula, one from Alexandria in space group P4/nmm, lies 50 meV per atom below the crystal."]}, "run_times": {"this_property": ["r²SCAN single point with electric field gradients (8 atoms, 3,456 k-points): 13 s on 16 vCPUs (Intel Xeon).", "r²SCAN single point with electric field gradients (8 atoms, 13×13×13 k-mesh): 29 s on 4 vCPUs (Intel Xeon).", "r²SCAN single point (8 atoms, 686 k-points): 30 s on 4 vCPUs (Intel Xeon).", "Together these used 7.4 vCPU-minutes."]}}